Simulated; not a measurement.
{"formula": "AgZnPS4", "space_group": "Pna2_1", "property": "point defect", "of": {"defect": "interstitial Ag"}, "method": {"name": "r²SCAN supercell at one k-point, searched from several starting structures in PBEsol, corrected for its size, and set against HSE06's band edges", "program": "VASP 6.6.1, with our DFT code for the band edges and the permittivity, and pydefect 0.10.1 for the correction"}, "notes": ["Charges from +3 to −3 were calculated, in a supercell of 56 atoms whose images lie 9.8 Å apart. There, at one mean-value k-point, away from Γ, VASP relaxed 14 defect structures with PBEsol, and then, with r²SCAN, the best at each charge that the defect held. A relaxation stops, often at its first step in the second functional, once it is predicted to gain under 4 meV more in the first or 8 meV in the second, and that gain is counted. One that runs out of steps may have up to 50 meV left. The size correction (after Kumagai and Oba) uses a static permittivity of 8.4 to 8.7 by axis.", "The remaining notes are on the crystal's structure and ground state.", "r²SCAN puts Cu's and Ag's filled d levels too high, so such a compound's gap is typically 0.6 to 1.1 eV too narrow, and can close."], "caution": "Some of these results are doubtful; see the notes after them.", "values": {"host_band_gap_eV": 3.4, "stable_charges": null, "transition_levels": [{"charges": "+1/0", "above_valence_band_eV": null, "below_conduction_band_eV": null}, {"charges": "0/-1", "above_valence_band_eV": null, "below_conduction_band_eV": null}, {"charges": "-1/-3", "above_valence_band_eV": 3.31, "below_conduction_band_eV": 0.09}], "formation_energy_with_fermi_level_at_valence_band_top_eV": {"+1": -0.66, "0": null, "-1": 4.86, "-2": 8.29, "-3": 11.48}, "formation_energy_with_fermi_level_in_mid_gap_eV": null, "growth_for_these_energies": {"favours_the_defect": "most", "chemical_potentials_from_elements_at_0_K_eV": {"Ag": -0.25}, "in_equilibrium_with": ["solid ZnS from the Materials Project", "solid Ag₂PS₃ from the Materials Project"]}, "opposite_growth": {"chemical_potentials_from_elements_at_0_K_eV": {"Ag": -0.52}, "in_equilibrium_with": ["elemental S", "solid Zn₃P₂S₈ from the Materials Project", "solid P₂S₇ from the Materials Project"], "adds_to_formation_energy_eV": 0.26}, "unpaired_electrons": {"+1": 0, "0": 1, "-1": 0, "-3": 0}}, "structure": {"cell": {"a": 12.589, "b": 7.609, "c": 6.117}, "sites": [["Ag", "4a", 0.0731, 0.2195, 0], ["Zn", "4a", 0.1589, 0.4846, 0.4966], ["P", "4a", 0.0952, 0.7314, 0.9945], ["S", "4a", 0.0624, 0.2326, 0.4133], ["S", "4a", 0.113, 0.7482, 0.3295], ["S", "4a", 0.168, 0.9465, 0.8549], ["S", "4a", 0.1696, 0.5099, 0.881]], "relaxed_in": "r²SCAN", "starting_structure": "a measured one from the Crystallography Open Database"}, "ground_state": {"method": "r²SCAN", "program": "our DFT code", "energy_above_hull_meV_per_atom": 0, "magnetic_order": "none"}, "notes_on_the_results": {"notes": ["Aligned by the mean electrostatic potential, HSE06's valence-band top lies 0.48 eV below r²SCAN's, and its conduction-band bottom 0.27 eV above r²SCAN's, whose gap is 2.64 eV with the supercell's settings. Unless it is said below, a deep level stays put while those edges move, so its depth changes by that edge's shift.", "The charges' crossing (+1/−1) lies 2.76 eV above the valence-band top. The level (−1/−3) takes more than one electron at once (negative U), and there the charge −2 lies 0.12 eV higher.", "At a charge of +1, it has 4 S at 2.48 to 2.53 Å. At a charge of −1, it has 4 S at 2.48 to 2.59 Å. At a charge of −3, it has 5 S at 2.47 to 3.00 Å, and 2 S atoms have moved 1.4 Å off their sites. At a charge of 0 the defect has the localised electron. 27% of its orbital is on one S, with 33% in all on two more S and 23% on one P nearby. The first S's bond to P, of 2.05 Å, lengthens by 0.23 Å, its bond to Zn, of 2.36 Å, shortens by 0.10 Å, and its bond to Ag, of 2.62 Å, shortens by 0.10 Å. The S moves 0.28 Å relative to those neighbours. Another bond of 2.05 Å, between one P and one S, lengthens by 0.17 Å.", "From its element at 0 K, whatever else that would form, it costs 0.25 eV less.", "The following capture's numbers are only for information, and aren't settled, since the energy of one of its two charges isn't. At a charge of 0 the defect can capture a hole from the valence-band top, which frees 2.57 eV. The atoms then move, by 4.9 amu^½ Å in mass-weighted distance, and give 1.01 eV to phonons, so the emission peaks at 1.55 eV. Of that relaxation, 0.09 eV is the correction for the cell's size, mostly for the ions' polarisation beyond it. The motion and its forces are only those within the cell. By the forces that set off that motion, the phonons' mean energy is 29 meV, and so the Huang–Rhys factor is 35. That makes the band 0.40 eV wide at half its height in the cold, and 0.57 eV at 300 K. The two states' parabolas cross 0.59 eV up, which is the classical barrier to capture without light. Any error in HSE06's gap passes into these energies.", "Where Ag has a partly filled d or f shell, its levels are less sure, since r²SCAN misplaces such a shell. That near the conduction-band bottom, and at so high a charge, (−1/−3) may not lie in the gap at all, given the error of the correction for the cell's size.", "At a charge of 0 the electron is loosely trapped. In our tests such ones came out up to 1.1 eV deeper than in HSE06, so that charge's energy and levels aren't settled. That charge may be the lowest in mid-gap, so the energy there isn't settled.", "These numbers aren't settled, and are only for information. The charges that came out stable are +1, 0, −1 and −3. With the Fermi level at the valence-band top, the formation energy came out at 1.91 eV at a charge of 0. A localised carrier's energy is from an orbital of the distorted cell without it, and moves with its band edge from r²SCAN to HSE06. Counted from the valence-band top, the runs put the level (+1/0) at 2.57 eV and the level (0/−1) at 2.95 eV. In mid-gap the formation energy came out at 1.04 eV.", "With the Fermi level less than 0.66 eV above the valence-band top its energy is below zero, so it would form until it had pushed the Fermi level back.", "The level (−1/−3) lies inside r²SCAN's own conduction band, and would leave the gap if it moved with that edge to HSE06's. By this method, the last electron at a charge of −3 is bound hardly more deeply, if at all, than one that traps itself in the perfect crystal, which gains 0.32 eV with its self-interaction avoided. So it may belong or pass to the host, and that charge may not be stable. Only its likeliest places were calculated, so a lower one may have been missed. Only the nearest neighbours are listed, so longer bonds may be left out. HSE06 often makes so wide a gap too narrow, by a few tenths of an eV or, in the widest, by over 2 eV, so levels may lie further from one edge or both than is given, and one just inside the true gap may be missed. The edges' error also passes into the formation energies of charged states, and of those with a shallow or localised carrier."], "on_the_method": {"known_error": "This sort of defect wasn't checked systematically, but donors' levels deeper than 0.1 eV were 0.4 eV from measured ones on average, and anion vacancies' 0.6 eV; formation energies were 0.5 eV off for Schottky and Frenkel pairs, nearly all in halides, and a like calculation of neutral oxygen vacancies was 0.8 eV off."}}, "run_times": {"this_property": ["Our DFT code, r²SCAN single point (28 atoms, 18 k-points): 26 s on 4 vCPUs (AMD EPYC).", "Our DFT code, HSE06 single point with band energies (28 atoms, 18 k-points, bands at 5 k-points): 3.5 min on 32 vCPUs (AMD EPYC).", "Our DFT code, r²SCAN single point with band energies (28 atoms, 32 k-points, bands at 4 k-points): 37 s on 4 vCPUs (AMD EPYC).", "Our DFT code, r²SCAN DFPT Γ-point phonons, permittivity and Born charges with their ground state (28 atoms, 36 k-points, further k-points of its own for the field's response): 5.1 min on 16 vCPUs (AMD EPYC).", "pydefect, finite-size charge corrections, 22 runs: 2 to 4 s each on 4 vCPUs, summing to 51 s.", "Its runs, timed or not, include those on the perfect crystal, and any on an element, but not those behind its hull of competing phases."]}}